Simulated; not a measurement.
{"formula": "Ba5(BO3)3Cl", "space_group": "C222_1", "property": "band gap under pressure", "method": {"name": "r²SCAN, from cells of slightly less and more volume with the shape and atoms relaxed, at 0 K", "program": "dft", "known_error": "In our tests of r²SCAN on nine mostly stiff crystals without moments, the gap's dE/d ln V was on average 1.0 eV from the measured one and its dE/dP 7 meV per GPa, though a soft crystal's error per GPa can be many times that."}, "notes": ["The remaining notes are on the crystal's structure and ground state.", "The gap in r²SCAN is typically 20 to 30% too narrow, by our tests."], "structure": {"cell": {"a": 10.491, "b": 14.918, "c": 7.914}, "sites": [["Ba", "4a", 0.2392, 0, 0], ["Ba", "4b", 0, 0.3631, 0.25], ["Ba", "4b", 0, 0.6411, 0.25], ["Ba", "8c", 0.1349, 0.1297, 0.5575], ["B", "4a", 0.6267, 0, 0], ["B", "8c", 0.1945, 0.2095, 0.9692], ["O", "4a", 0.4938, 0, 0], ["O", "8c", 0.1208, 0.1492, 0.8804], ["O", "8c", 0.1433, 0.2917, 0.0142], ["O", "8c", 0.1796, 0.3117, 0.5098], ["O", "8c", 0.1901, 0.4992, 0.8471], ["Cl", "4b", 0, 0.0471, 0.25]], "relaxed_in": "r²SCAN", "starting_structure": "a calculated one from the Materials Project"}, "values": {"gap_slope_with_pressure_meV_per_GPa": 41.4, "gap_slope_with_log_volume_eV": -2.78, "least_direct_gap_slope_with_log_volume_eV": -3.17, "hydrostatic_bulk_modulus_GPa": 67.1}, "ground_state": {"method": "r²SCAN", "program": "dft", "energy_above_hull_meV_per_atom": 0, "band_gap_eV": 4.28, "magnetic_order": "none"}, "notes_on_the_results": {"notes": ["With 2% less and more volume (steps of 0.02 in ln V), and the shape and atoms relaxed, the pressure changes by +1.41 and −1.27 GPa, which is a bulk modulus of 67.1 GPa. Each 1% of volume changes a by 0.23%, b by 0.40% and c by 0.37%.", "The r²SCAN gap changes by +54 meV when squeezed and by −57 meV when stretched, so dE/d ln V is −2.78 eV and dE/dP is 41.4 meV per GPa.", "The least direct gap changes by +62 meV when squeezed and by −65 meV when stretched, so its dE/d ln V is −3.17 eV and its dE/dP is 47.2 meV per GPa."]}, "run_times": {"this_property": ["r²SCAN relaxation in a fixed cell, 6 runs (36 atoms, 72 k-points): from 37 s (3 steps) to 68 s (5 steps) on 16 vCPUs (AMD EPYC), summing to 4.8 min.", "r²SCAN single point with band energies, 3 runs (36 atoms, 3×3×3 k-mesh): from 22 s (bands at 30 k-points) to 26 s (bands at 24 k-points) on 16 vCPUs (AMD EPYC), summing to 70 s.", "Together these used 96 vCPU-minutes."]}}